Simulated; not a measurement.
{"formula": "Ni9GaSn2", "space_group": "P4/mmm", "property": "magnetic ground state among collinear orders", "method": {"name": "r²SCAN", "program": "dft", "known_error": "On metals of V to Ni other than oxides and halides in our tests, it told rightly whether a magnet has a net moment or is an antiferromagnet in 82 of 96, made strong magnets' net moments 14% too large on average, and gave moments to 13 of 22 that have no magnetic order. Its competing phases and elements may have used any of our builds. Put on one zero, their energies agreed within 0.13 meV per atom in nine of ten, but about one magnetic run in fifty ended in another state."}, "notes": ["The moments are spins alone, and a site's is that within a sphere whose radius is about 0.4 of its atom's shortest bond.", "A label such as Ni1 counts that element's sites, in the structure's order.", "The values with spin–orbit coupling rest on a further run, with no atom moved and the spins started along c. All the others leave it out.", "Plain r²SCAN's moments in the antiferromagnetic metals that we tested were about right where the measured ones are large, but 1 to 2 μB too high where those are about 2 μB or less. Plain r²SCAN also gives moments, small or large, to many metals that have no magnetic order."], "caution": "Some of these results are doubtful; see the notes after them.", "structure": {"cell": {"a": 3.653, "c": 10.851}, "sites": [["Ni", "1a", 0, 0, 0], ["Ni", "2e", 0, 0.5, 0.5], ["Ni", "2g", 0, 0, 0.3288], ["Ni", "4i", 0, 0.5, 0.1551], ["Ga", "1c", 0.5, 0.5, 0], ["Sn", "2h", 0.5, 0.5, 0.3279]], "relaxed_in": "r²SCAN", "starting_structure": "a calculated one from the Alexandria database"}, "values": {"magnetic_order": "antiferromagnetic", "kind_of_order_is_decided_in_this_method": false, "net_moment_μB_per_formula_unit": 0.0, "site_moments_μB": {"Ni1": [0.5, -0.5], "Ni3": [0.05, -0.05], "Ni4": [0.27, -0.27]}, "with_spin_orbit": {"sizes_of_spin_moments_μB": {"Ni": {"from": 0.0, "to": 0.49}}}, "without_it_on_the_same_k_points": {"sizes_of_spin_moments_μB": {"Ni": {"from": 0.0, "to": 0.49}}}, "list_of_orders": [{"order": "parallel spins", "energy_meV_per_magnetic_atom": 0}, {"order": "the ground state's order (spins opposed in none of the Ni1–Ni1 pairs at 3.65 Å and all of the Ni4–Ni4 pairs at 7.49 Å)", "energy_meV_per_magnetic_atom": 0.1}, {"order": "spins opposed in half of the Ni1–Ni1 pairs at 3.65 Å and none of the Ni4–Ni4 pairs at 7.49 Å (0.2 μB on only 1/5 of the Ni)", "energy_meV_per_magnetic_atom": 16.9}]}, "ground_state": {"method": "r²SCAN", "program": "dft", "energy_above_hull_meV_per_atom": 9}, "notes_on_the_results": {"notes": ["By their coarse meshes of k-points, the list's energies can be several meV off.", "The magnetic order is undecided, since the lowest states are too close to rank with confidence. One of them has a net moment of 1.3 μB per formula unit, and the values are for another. Spins are parallel out to 7.31 Å, and opposed in all of the Ni4–Ni4 pairs at 7.49 Å and in none of the Ni1–Ni4 pairs at 7.72 Å. The spins form (001) layers 1.7 to 7.5 Å apart, three up and three down.", "This is the lowest state found from 15 collinear starts. The list's distances and energies, per magnetic atom, are from rougher runs with fewer k-points, on the structure relaxed from parallel spins. With the full k-points, and relaxed only where that promised a gain, this state lies 0.4 meV per magnetic atom below parallel spins. Relaxing this order promised next to no gain, so its structure is the one to which the parallel start relaxed. The list leaves out the state without moments, which lies at +18.6. The atoms that count as magnetic here are 5/9 of the Ni."]}}